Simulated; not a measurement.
{"formula": "Hf2CoCuGe2", "space_group": "P3m1", "property": "relaxed structure and formation energy", "method": {"name": "r²SCAN", "program": "dft", "known_error": "On alloys and other crystals with few anions or none in our tests, it missed measured formation enthalpies by 0.05 eV per atom and volumes by 1.5% on average. Its competing phases and elements may have used any of our builds. Put on one zero, their energies agreed within 0.13 meV per atom in nine of ten, but about one magnetic run in fifty ended in another state."}, "notes": ["A learned potential took the relaxation's first steps, and DFT finished it. No distortion of lower symmetry was looked for, except any that an order of spins or orbitals brings, so the crystal may be unstable against one.", "The values with spin–orbit coupling rest on a further run, with no atom moved. All the others leave it out.", "The hull is built from a list of measured and predicted phases of these elements, in the same method. Most of those were relaxed by a learned potential and then loosely by DFT, which in a few left the potential's cell as it was.", "In our tests the cohesive energies of 22 transition metals missed by 0.4 eV per atom on average, and a compound carries its elements' errors in proportion.", "The states at the Fermi level are averaged over about 0.1 eV.", "A label such as Hf1 counts that element's sites, in the structure's order.", "Our list of phases has no other structure of this formula, so none was compared.", "r²SCAN puts the magnetic metals Cr, Fe and Co too low in energy beside many of their compounds, so one that has been made can seem unstable, most of all where that element is among its competing phases. In our tests, the formation energies of CoSb, Co₂P, Zr₂Co, HfCo₂, FeGe, FeSi and Cr₃Si lay about 0.1 to 0.2 eV per atom above measured ones, but those of Pt's alloys with Cr or Fe (CrPt₃, FePt, FePt₃ and Fe₃Pt) lay about as far below."], "values": {"formation_energy_eV_per_atom": -0.577, "energy_above_hull_meV_per_atom": 13, "cohesive_energy_eV_per_atom": 5.43, "band_gap_eV": 0.0, "states_at_fermi_level_per_eV_per_atom": 0.11, "unenhanced_sommerfeld_coefficient_mJ_per_K2_per_mol_of_atoms": 0.27, "density_g_per_cm3": 11.05, "volume_Å3_per_atom": 15.65, "magnetic_order": "none", "formation_energy_with_spin_orbit_eV_per_atom": -0.576, "band_gap_with_spin_orbit_eV": 0.0, "states_at_fermi_level_with_spin_orbit_per_eV_per_atom": 0.11, "dimensions_of_bonding": 3, "is_polar": true, "nearest_neighbours_Å": {"Co–Ge": 2.44, "Cu–Ge": 2.44, "Hf–Co": 2.57, "Hf–Cu": 2.66}, "neighbours": {"Hf1": "3 Co at 2.57 Å, 6 Ge (3 at 2.81 and 3 at 2.87 Å), 2 Hf at 3.12 and 3.36 Å and 3 Cu at 3.18 Å", "Hf2": "3 Cu at 2.66 Å, 6 Ge (3 at 2.79 and 3 at 2.99 Å), 2 Hf at 3.12 and 3.36 Å and 3 Co at 3.17 Å", "Co": "4 Ge (3 at 2.44 and 1 at 2.54 Å) and 6 Hf (3 at 2.57 and 3 at 3.17 Å)", "Cu": "4 Ge (3 at 2.44 and 1 at 2.73 Å) and 6 Hf (3 at 2.66 and 3 at 3.18 Å)", "Ge1": "3 Cu at 2.44 Å, 1 Co at 2.54 Å and 6 Hf (3 at 2.81 and 3 at 2.99 Å)", "Ge2": "3 Co at 2.44 Å, 1 Cu at 2.73 Å and 6 Hf (3 at 2.79 and 3 at 2.87 Å)"}, "shortest_distances_of_other_pairs_Å": {"Co–Cu": 3.93, "Ge–Ge": 3.94}, "lowest_mixture_of_other_formulas": [{"formula": "HfCoGe", "space_group": "Pnma", "share_of_atoms": 0.5, "formation_energy_eV_per_atom": -0.63, "structure_is_from": "the Materials Project"}, {"formula": "HfCuGe", "space_group": "I4/mmm", "share_of_atoms": 0.5, "formation_energy_eV_per_atom": -0.549, "structure_is_from": "the Materials Project"}], "energy_above_that_mixture_meV_per_atom": 13}, "structure": {"cell": {"a": 4.09, "c": 6.483}, "sites": [["Hf", "1a", 0, 0, 0], ["Hf", "1a", 0, 0, 0.4819], ["Co", "1b", "1/3", "2/3", 0.1553], ["Cu", "1c", "2/3", "1/3", 0.6715], ["Ge", "1b", "1/3", "2/3", 0.7639], ["Ge", "1c", "2/3", "1/3", 0.2512]], "relaxed_in": "r²SCAN", "before_relaxation": {"source": "a calculated one, made by putting other elements into a structure from the Materials Project or the Crystallography Open Database and relaxing it with the learned potential PET-OMat", "space_group": "P3m1", "cell": {"a": 4.121, "c": 6.486}, "sites": [["Hf", "1a", 0, 0, 0], ["Hf", "1a", 0, 0, 0.4816], ["Co", "1b", "1/3", "2/3", 0.1634], ["Cu", "1c", "2/3", "1/3", 0.6798], ["Ge", "1b", "1/3", "2/3", 0.7697], ["Ge", "1c", "2/3", "1/3", 0.2527]]}}, "notes_on_the_results": {"notes": ["The formation energy is relative to hcp Hf, ferromagnetic fcc Co (lower in r²SCAN than its usual form), fcc Cu and diamond Ge.", "No lower state came from starting with parallel spins.", "It has no gap, as the valence and conduction bands overlap, by at least 0.22 eV.", "With spin–orbit coupling it has no gap, as the valence and conduction bands overlap by at least 0.24 eV. Without it there is none, as they overlap by at least 0.22 eV. The two overlaps come from different k-points, so a change in them needn't all be the coupling's."]}, "run_times": {"relaxation_and_ground_state": ["r²SCAN single point, 5 runs (6 atoms): from 11 s (450 k-points, light settings) to 21 s (1,125 k-points) on 4 vCPUs (AMD EPYC), summing to 83 s.", "r²SCAN relaxation (6 atoms, 450 k-points, 5 steps): 22 s on 4 vCPUs (AMD EPYC).", "r²SCAN single point with band energies, 3 runs (6 atoms, 576 k-points): from 15 s (bands at 27 k-points) to 32 s (bands at 274 k-points) on 4 vCPUs (AMD EPYC), summing to 62 s.", "r²SCAN single point with band energies (6 atoms, 576 k-points, bands at 976 k-points): 19 s on 16 vCPUs (AMD EPYC).", "r²SCAN single point with density of states (6 atoms, 240 k-points, 1,920-point k-mesh for the density of states): 19 s on 4 vCPUs (AMD EPYC).", "r²SCAN+SOC single point with density of states (6 atoms, 240 k-points, 1,920-point k-mesh for the density of states): 28 s on 16 vCPUs (AMD EPYC).", "r²SCAN+SOC single point with band energies (6 atoms, 240 k-points, bands at 10 k-points): 26 s on 4 vCPUs (AMD EPYC).", "Together these used 27 vCPU-minutes."]}}